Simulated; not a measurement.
{"formula": "Ba3Mn2TiO9", "space_group": "P6_3/mmc", "property": "magnetic ground state among collinear orders", "method": {"name": "r²SCAN+U (U = 1.7 eV on Mn and 1.4 eV on Ti)", "program": "dft", "known_error": "On oxides and halides with a U in our tests, it told rightly whether a magnet has a net moment or is an antiferromagnet in 158 of 184, missed measured ordered moments by 0.3 μB on average, and gave an order to 10 of 11 that really have none. Its competing phases and elements may have used any of our builds. Put on one zero, their energies agreed within 0.13 meV per atom in nine of ten, but about one magnetic run in fifty ended in another state."}, "notes": ["The moments are spins alone, and a site's is that within a sphere whose radius is about 0.4 of its atom's shortest bond.", "In our tests on oxides, the gap in r²SCAN with a U missed measured ones by 0.5 eV on average, and was about as often too wide as too narrow."], "caution": "Some of these results are doubtful; see the notes after them.", "structure": {"cell": {"a": 5.649, "c": 13.778}, "sites": [["Ba", "2b", 0, 0, 0.25], ["Ba", "4f", "1/3", "2/3", 0.0914], ["Mn", "4f", "1/3", "2/3", 0.657], ["Ti", "2a", 0, 0, 0], ["O", "6h", 0.5214, 0.0428, 0.25], ["O", "12k", 0.1676, 0.3352, 0.5815]], "relaxed_in": "r²SCAN+U (U = 1.7 eV on Mn and 1.4 eV on Ti)", "starting_structure": "a guess, made by putting other elements into another crystal's structure, and relaxing or resizing it with learned potentials"}, "values": {"magnetic_order": "antiferromagnetic", "kind_of_order_is_decided_in_this_method": true, "net_moment_μB_per_formula_unit": 0.0, "site_moments_μB": {"Mn": [2.58, -2.58]}, "list_of_orders": [{"order": "the ground state's order (spins opposed in all of the Mn–Mn pairs at 2.57 Å and all at 5.42 Å)", "energy_meV_per_magnetic_atom": -14.7}, {"order": "spins opposed in all of the Mn–Mn pairs at 2.57 Å and 2/3 at 5.42 Å", "energy_meV_per_magnetic_atom": -13.1}, {"order": "spins opposed in none of the Mn–Mn pairs at 2.57 Å and all at 5.42 Å", "energy_meV_per_magnetic_atom": -11.7}, {"order": "spins opposed in none of the Mn–Mn pairs at 2.57 Å and 2/3 at 5.42 Å", "energy_meV_per_magnetic_atom": -10.6}, {"order": "parallel spins", "energy_meV_per_magnetic_atom": 0}]}, "ground_state": {"method": "r²SCAN+U", "program": "dft", "energy_above_hull_meV_per_atom": 4}, "notes_on_the_results": {"notes": ["By their coarse meshes of k-points, the list's energies can be several meV off.", "Spins are opposed in all of the Mn–Mn pairs at 2.56 Å. The spins form alternating (001) layers, 2.6 to 4.3 Å apart.", "This is the lowest state found from ten collinear starts. The list's distances and energies, per Mn, are from rougher runs with fewer k-points, on the structure relaxed from parallel spins. With the two compared states relaxed and with the full k-points, this state lies 14.9 meV per Mn below parallel spins. The list leaves out further states, from −10.0 up."]}}